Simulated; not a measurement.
{"material": "amorphous SiO₂/largely crystalline HfO₂ with an oxide layer of 75% Ca and 25% Li", "family": "dipole layers between amorphous silica and largely crystalline hafnia", "design": {"dopant": "Ca", "codopant": "Li", "share": 25}, "added_cations_1e14_per_cm2": {"Ca": 5.44, "Li": 1.81}, "method": "Learned potentials made this structure. NEP89 quenched the two films, and PET-MAD relaxed them, and then, with every mass set to 25 u, melted the middle of the stack at 5000 K, held it at 3200 K for 4.5 ps, cooled it to 1400 K in 9 ps and then to 100 K, and relaxed it. r²SCAN at 500 eV (PAW, Γ point, dipole correction) then relaxed it for up to 12 steps, towards 0.12 eV/Å. Atoms tagged 0 stayed where the potentials put them, and those tagged 2 moved as one body. The undoped stacks' and crystalline oxides' values were calculated beforehand in the DFT code, with the same PAW files. A threshold shift is the vacuum step of a blank, which is the same stack with a layer of HfO₂, less this stack's.", "check_against_measurements": "This method missed its check: for six elements, differences between mean shifts were 0.32 V off, where 0.25 was allowed and predicting no change gives 0.44. That supports a large change's direction, and not its size. The other quantities are unchecked. No measured shift was compared for Ca. No measured shift was compared for Li.", "limits": "There is no silicon channel, gate metal or fixed charge, and the layer was put at the interface by hand. The potentials have no explicit long-range electrostatics. PET-MAD's energies favour large dipoles more than r²SCAN's do, so it probably exaggerates differences between layers. The slab's free faces can set its gap. The melt's height is fixed by an assumed volume for each oxide, which the added thickness mostly repeats.", "note": "This is one small glass. Its step scatters from glass to glass by 0.6 to 1.2 V, depending on the layer, so only the mean of many is a prediction. A state's shares are as the DFT code divides it among the atoms, and another division would give other shares.", "zero_of_the_shifts": "The blank only adds HfO₂ to HfO₂, which should shift nothing, yet its vacuum step lies 0.26 ± 0.05 V from that of the stack with no layer, for an unknown cause. So the zero of these shifts is unsure by about that much, and those from the blank were mostly more negative than the measured ones.", "threshold_shift_of_all_cells_V": {"mean": -0.834, "standard_error": 0.082, "cells": 124, "mean_from_the_stack_with_no_layer": -0.563}, "r2SCAN": {"vacuum_step_hafnia_less_silica_eV": -1.805, "slab_gap_eV": 3.827, "highest_filled_state_shares": {"O": 0.95, "Si": 0.04, "Hf": 0.0, "Li": 0.0, "Ca": 0.01}, "lowest_empty_state_shares": {"O": 0.46, "Si": 0.01, "Hf": 0.44, "Li": 0.04, "Ca": 0.06}, "threshold_shift_V": -0.101, "largest_force_left_eV_per_angstrom": 0.101, "dopants": {"Ca": {"effective_coordination_number": 4.86, "oxygen_bond_angstrom": 2.354, "share_of_its_oxygens_on_Si": 0.79, "share_of_its_oxygens_on_Hf": 0.33}, "Li": {"effective_coordination_number": 3.71, "oxygen_bond_angstrom": 2.012, "share_of_its_oxygens_on_Si": 1.0, "share_of_its_oxygens_on_Hf": 0.12}}, "Si_O_Si_bridges": 42, "oxygens_on_one_Si": 13, "O_O_bonds": 0}, "structure_from_the_learned_potentials": {"cell_angstrom": [10.5, 10.5, 28.0], "elements": "O O O O O Si O Si O O O O Si O Si O Si O Si O O O O Si O Si Si Si O Si O O O Si O Si Si O Si Si O O Si O O Si O Si O O O O O O O Si Si O O O O Si O O O O O O Si O O Si O Hf O O O O Hf Hf O O Hf O O Hf O O Hf O Hf O O O O O Hf O Hf O O O O O O O Hf O O O Hf Hf Hf O O Hf O Hf Hf O O O Hf Hf Hf O O O O O O Hf Hf Hf O O Hf O O O O O O Hf O O Li Ca O Ca O Ca Ca Ca O Li O O Ca", "tags": "000101110101011001100000000101101110000000101101110011000101111110111101122221211211221121212222121122221221211221121212221111222112111211111212111111111111111", "positions_angstrom": [[1.98, 3.914, 7.845], [7.871, 2.614, 7.963], [5.545, 5.747, 6.467], [5.837, 8.436, 10.502], [4.013, 0.08, 5.887], [8.296, 2.586, 12.079], [4.79, 5.492, 10.404], [1.255, 4.69, 11.664], [9.98, 6.447, 5.085], [7.959, 6.512, 11.639], [4.756, 4.007, 8.234], [5.906, 0.373, 11.357], [0.583, 4.335, 8.574], [7.57, 9.873, 9.187], [2.995, 8.97, 11.81], [0.914, 9.46, 8.824], [7.845, 2.907, 6.348], [3.057, 7.438, 11.284], [1.996, 0.09, 9.458], [8.814, 4.104, 5.826], [8.344, 1.584, 5.512], [6.611, 7.559, 8.144], [1.002, 4.284, 5.431], [5.262, 9.753, 6.503], [1.362, 9.98, 6.31], [8.335, 0.04, 6.034], [10.143, 5.045, 5.925], [4.142, 1.973, 14.457], [5.351, 8.254, 5.879], [6.158, 4.132, 15.57], [8.318, 2.387, 10.468], [2.798, 0.661, 8.138], [9.196, 1.532, 12.859], [5.883, 9.325, 11.896], [8.692, 4.122, 12.386], [9.176, 7.733, 5.723], [5.084, 4.227, 6.665], [10.095, 8.07, 7.02], [2.203, 3.553, 6.257], [0.196, 9.522, 7.376], [6.27, 3.27, 6.097], [4.989, 9.603, 8.09], [5.444, 1.853, 11.777], [9.394, 0.018, 7.29], [9.243, 4.881, 9.904], [5.395, 4.151, 9.686], [2.123, 1.965, 5.952], [3.918, 6.11, 11.664], [6.749, 2.379, 12.622], [6.983, 4.391, 9.521], [6.756, 10.362, 6.374], [8.835, 9.25, 5.106], [4.413, 9.202, 12.642], [6.936, 9.021, 13.059], [10.26, 2.956, 8.747], [2.582, 0.539, 6.539], [6.294, 7.138, 6.596], [3.05, 9.865, 10.451], [7.734, 7.048, 5.916], [4.894, 6.309, 12.907], [0.087, 5.839, 11.992], [9.103, 5.444, 11.45], [7.532, 4.344, 14.786], [2.77, 5.07, 12.176], [1.042, 0.999, 10.35], [10.331, 5.324, 7.528], [5.079, 2.818, 10.556], [1.296, 4.717, 10.031], [8.502, 3.515, 9.244], [4.193, 1.8, 12.805], [3.7, 4.014, 5.848], [6.285, 8.997, 8.986], [3.491, 7.709, 17.156], [1.801, 7.364, 21.387], [5.298, 0.681, 22.915], [0.05, 0.995, 21.089], [5.297, 3.488, 22.853], [5.259, 4.947, 19.018], [8.802, 2.114, 21.382], [5.228, 1.161, 17.413], [3.492, 10.396, 17.088], [1.798, 0.682, 22.91], [3.536, 3.802, 18.788], [7.085, 0.254, 17.253], [5.302, 8.742, 22.861], [5.302, 7.366, 21.392], [5.269, 7.674, 19.196], [0.217, 10.43, 17.149], [3.552, 10.03, 22.486], [1.839, 7.631, 19.245], [0.052, 10.032, 22.485], [1.739, 4.916, 19.095], [3.55, 0.996, 21.095], [8.801, 5.929, 22.912], [5.296, 5.928, 22.915], [7.055, 8.774, 20.91], [1.858, 1.167, 17.594], [0.05, 6.248, 21.093], [9.047, 1.099, 17.386], [5.378, 2.373, 19.19], [1.799, 5.928, 22.908], [3.55, 6.249, 21.092], [1.797, 3.489, 22.848], [7.05, 6.249, 21.1], [3.513, 2.425, 17.326], [3.544, 3.518, 20.898], [0.048, 4.778, 22.477], [5.263, 10.187, 18.888], [0.05, 8.769, 20.907], [0.018, 5.208, 17.172], [0.036, 3.79, 18.758], [3.546, 4.778, 22.479], [5.299, 2.114, 21.386], [8.682, 2.419, 18.976], [8.85, 4.932, 19.132], [7.052, 10.032, 22.491], [0.232, 2.48, 17.222], [1.799, 2.113, 21.379], [7.06, 9.15, 18.732], [1.804, 8.74, 22.856], [8.799, 3.49, 22.851], [0.045, 3.52, 20.894], [1.764, 6.364, 17.684], [5.264, 6.379, 17.538], [0.108, 9.067, 18.77], [8.872, 10.115, 18.92], [7.048, 3.523, 20.9], [7.051, 0.999, 21.101], [8.802, 8.741, 22.864], [0.075, 7.673, 17.303], [1.86, 10.184, 19.041], [7.049, 4.779, 22.484], [7.004, 3.821, 18.786], [3.574, 9.025, 18.739], [8.822, 7.649, 19.288], [8.805, 0.682, 22.912], [8.829, 6.425, 17.741], [1.794, 2.378, 19.254], [6.27, 3.06, 16.864], [7.149, 5.325, 17.414], [8.732, 1.615, 15.555], [3.559, 8.772, 20.905], [7.115, 7.794, 17.254], [8.802, 7.368, 21.392], [3.437, 5.231, 17.292], [1.951, 9.481, 12.914], [6.833, 6.503, 10.09], [9.349, 0.627, 9.54], [4.817, 3.443, 14.735], [3.324, 9.697, 14.835], [5.165, 0.888, 15.174], [7.412, 0.503, 14.246], [6.917, 6.618, 13.632], [9.625, 3.385, 14.583], [5.47, 5.657, 15.596], [4.128, 5.207, 14.223], [0.872, 3.416, 12.558], [2.63, 1.479, 14.777], [1.253, 1.259, 12.585]]}, "structure_after_r2SCAN": {"cell_angstrom": [10.5, 10.5, 28.0], "elements": "O O O O O Si O Si O O O O Si O Si O Si O Si O O O O Si O Si Si Si O Si O O O Si O Si Si O Si Si O O Si O O Si O Si O O O O O O O Si Si O O O O Si O O O O O O Si O O Si O Hf O O O O Hf Hf O O Hf O O Hf O O Hf O Hf O O O O O Hf O Hf O O O O O O O Hf O O O Hf Hf Hf O O Hf O Hf Hf O O O Hf Hf Hf O O O O O O Hf Hf Hf O O Hf O O O O O O Hf O O Li Ca O Ca O Ca Ca Ca O Li O O Ca", "tags": "000101110101011001100000000101101110000000101101110011000101111110111101122221211211221121212222121122221221211221121212221111222112111211111212111111111111111", "positions_angstrom": [[1.98, 3.914, 7.845], [7.871, 2.614, 7.963], [5.545, 5.747, 6.467], [5.844, 8.46, 10.485], [4.013, 0.08, 5.887], [8.362, 2.466, 11.984], [4.816, 5.62, 10.286], [1.348, 4.69, 11.654], [9.98, 6.447, 5.085], [8.042, 6.454, 11.603], [4.756, 4.007, 8.234], [5.821, 0.46, 11.176], [0.583, 4.335, 8.574], [7.578, 9.851, 9.176], [3.018, 9.045, 11.802], [0.914, 9.46, 8.824], [7.845, 2.907, 6.348], [3.029, 7.521, 11.253], [1.985, 0.107, 9.445], [8.814, 4.104, 5.826], [8.344, 1.584, 5.512], [6.611, 7.559, 8.144], [1.002, 4.284, 5.431], [5.262, 9.753, 6.503], [1.362, 9.98, 6.31], [8.335, 0.04, 6.034], [10.143, 5.045, 5.925], [4.26, 2.249, 14.321], [5.351, 8.254, 5.879], [6.351, 4.47, 15.191], [8.218, 2.402, 10.375], [2.798, 0.661, 8.138], [9.236, 1.228, 12.46], [5.894, 9.453, 11.796], [8.849, 3.975, 12.293], [9.176, 7.733, 5.723], [5.084, 4.227, 6.665], [10.095, 8.07, 7.02], [2.203, 3.553, 6.257], [0.196, 9.522, 7.376], [6.27, 3.27, 6.097], [4.989, 9.603, 8.09], [5.496, 1.93, 11.722], [9.394, 0.018, 7.29], [9.309, 4.865, 9.879], [5.46, 4.264, 9.633], [2.123, 1.965, 5.952], [3.959, 6.218, 11.558], [6.835, 2.312, 12.61], [7.039, 4.514, 9.411], [6.756, 10.362, 6.374], [8.835, 9.25, 5.106], [4.459, 9.286, 12.594], [6.988, 9.222, 12.935], [10.26, 2.956, 8.747], [2.582, 0.539, 6.539], [6.294, 7.138, 6.596], [3.054, 9.926, 10.446], [7.734, 7.048, 5.916], [4.962, 6.473, 12.757], [0.132, 5.783, 12.044], [9.168, 5.37, 11.43], [7.726, 4.807, 14.462], [2.855, 5.145, 12.126], [1.03, 1.019, 10.327], [10.331, 5.324, 7.528], [5.19, 2.992, 10.586], [1.331, 4.713, 10.03], [8.522, 3.527, 9.198], [4.211, 1.908, 12.719], [3.7, 4.014, 5.848], [6.285, 8.997, 8.962], [3.718, 8.249, 16.682], [2.056, 7.895, 20.965], [5.554, 1.212, 22.493], [0.306, 1.526, 20.666], [5.553, 4.019, 22.431], [5.484, 5.436, 18.602], [9.057, 2.645, 20.96], [5.516, 1.625, 17.123], [3.8, 10.891, 16.826], [2.054, 1.212, 22.488], [3.748, 4.319, 18.382], [7.364, 0.699, 16.815], [5.558, 9.272, 22.439], [5.557, 7.896, 20.97], [5.519, 8.164, 18.768], [0.476, 10.946, 16.69], [3.807, 10.561, 22.064], [2.11, 8.159, 18.821], [0.308, 10.563, 22.062], [1.947, 5.462, 18.683], [3.806, 1.527, 20.673], [9.056, 6.46, 22.49], [5.551, 6.459, 22.493], [7.31, 9.304, 20.488], [2.139, 1.691, 17.062], [0.306, 6.779, 20.671], [9.32, 1.62, 16.947], [5.654, 2.887, 18.826], [2.054, 6.459, 22.486], [3.806, 6.779, 20.67], [2.052, 4.02, 22.426], [7.305, 6.78, 20.678], [3.838, 2.937, 16.953], [3.799, 4.049, 20.476], [0.303, 5.308, 22.055], [5.575, 10.67, 18.57], [0.306, 9.3, 20.485], [0.252, 5.713, 16.707], [0.287, 4.297, 18.323], [3.802, 5.309, 22.057], [5.555, 2.645, 20.964], [8.95, 2.944, 18.554], [9.132, 5.463, 18.72], [7.307, 10.562, 22.069], [0.46, 3.02, 16.742], [2.055, 2.644, 20.957], [7.353, 9.636, 18.307], [2.059, 9.27, 22.434], [9.055, 4.021, 22.429], [0.301, 4.05, 20.472], [1.985, 6.884, 17.264], [5.504, 6.846, 17.143], [0.382, 9.618, 18.345], [9.147, 10.653, 18.498], [7.304, 4.053, 20.478], [7.306, 1.53, 20.679], [9.058, 9.272, 22.442], [0.319, 8.197, 16.905], [2.1, 10.717, 18.6], [7.304, 5.31, 22.062], [7.267, 4.34, 18.393], [3.829, 9.53, 18.355], [9.039, 8.181, 18.864], [9.061, 1.213, 22.49], [9.08, 6.942, 17.332], [2.029, 2.916, 18.787], [6.584, 3.491, 16.52], [7.383, 5.868, 17.073], [8.966, 2.084, 15.109], [3.815, 9.303, 20.483], [7.378, 8.312, 16.781], [9.057, 7.898, 20.97], [3.639, 5.747, 16.893], [2.021, 9.564, 12.949], [6.911, 6.543, 10.058], [9.329, 0.583, 9.63], [4.994, 3.726, 14.448], [3.547, 9.868, 14.738], [5.352, 1.21, 14.973], [7.571, 0.592, 14.229], [6.981, 6.905, 13.469], [9.925, 3.963, 14.426], [5.635, 5.966, 15.287], [4.174, 5.446, 14.083], [1.016, 3.439, 12.606], [2.759, 1.811, 14.827], [1.1, 1.23, 12.547]]}, "run_times": ["melt and quench of 2 cells with the learned potential PET-MAD, 64 runs (159 atoms): 1,928 to 5,851 s each on 4 vCPUs (AMD EPYC, Intel Xeon).", "r²SCAN relaxation, 124 runs (159 atoms): 124 to 1,254 s each on 16 vCPUs (AMD EPYC, Intel Xeon).", "HSE06 single point, 4 runs (159 atoms): 362 to 1,818 s each on 16 vCPUs (AMD EPYC, Intel Xeon)."]}